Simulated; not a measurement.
{"formula": "Sr3Y3MgS8", "space_group": "R-3m", "property": "orbital make-up of the electronic states", "method": {"name": "r²SCAN+rVV10, with Löwdin's projections of the states", "program": "our DFT code", "known_error": "In our tests on 61 crystals, our DFT code and VASP agreed within 0.05 eV on a centre and 1 point on a share nine times in ten, but another choice of orbitals often changes a share by 10 to 60% of itself, and typically moves a centre by 0.1 eV, or by 0.3 for an early metal's d and 0.7 for a metal's p."}, "notes": ["Our DFT code projects the states on free atoms' orbitals, made orthogonal by Löwdin's method, and our own script averages over energy, so counts and shares are approximate.", "A shell's centre is the mean energy of the middle 80% of its filled states, over all its element's atoms, and its marks are the means around their 10% and 90% points. Its count includes its share of the bonds, so a formally empty shell has one too.", "Energies are from the Fermi level, and states are counted down to −17 eV. A shell may have gaps between its marks, so its centre is a mean and needn't be a level. Weight in a distant band can pull a mark far out, and the centre too.", "Densities of states are of both spins, and are converged to about 5%, except beside narrow peaks and in dips. Those at the Fermi level are averaged over about 0.1 eV, so beside a steep edge they take in its tail.", "The rest of the states lies in shells that aren't named, such as most elements' outer s, or in no orbital, as between the atoms. Most metals' empty p shells aren't projected on, so their neighbours' counts and shares take in part of that weight.", "The empty d shell of Sr is projected on for the shares, and not for the counts.", "The d shells of Sr and Y are wide enough to take in part of the neighbours' states, so their weight in the filled states and at the Fermi level can be too high."], "structure": {"cell": {"a": 7.928, "c": 20.342}, "sites": [["Sr", "9d", 0.5, 0, 0.5], ["Y", "9e", 0.5, 0, 0], ["Mg", "3a", 0, 0, 0], ["S", "6c", 0, 0, 0.2569], ["S", "18h", 0.1627, 0.8373, 0.0729]], "relaxed_in": "r²SCAN+rVV10", "starting_structure": "a calculated one from the Alexandria database"}, "values": {"filled_shells": {"Y 4d": {"electrons_per_atom": 1.9, "centre_eV": null, "lower_mark_eV": null, "upper_mark_eV": -1.4}, "S 3p": {"electrons_per_atom": 5.1, "centre_eV": -4.2, "lower_mark_eV": -5.5, "upper_mark_eV": -3.0}}, "states_at_the_fermi_level_per_eV_per_atom": 0.2, "mean_states_per_eV_per_atom_in_ranges_from_the_fermi_level": {"−1.5 to 0 eV": 0.044, "−0.3 to 0 eV": 0.18, "0 to 0.3 eV": 0.23, "0 to 1.5 eV": 0.26}, "shares_at_the_fermi_level_percent": {"Y 4d": 57, "Sr 4d": 32, "S 3p": 6, "the rest": 5}, "states_at_the_fermi_level_per_eV_per_atom_of_its_element": {"Sr 4d": 0.32, "Y 4d": 0.57, "S 3p": 0.022}}, "ground_state": {"method": "r²SCAN+rVV10", "program": "our DFT code", "energy_above_hull_meV_per_atom": 54, "magnetic_order": "none"}, "notes_on_the_results": {"notes": ["Part of Y 4d lies far down, among the s bands, which pull its lower mark down to −13.1 eV, and can pull its centre too, which comes out at −5.18 eV, so neither is given as a value.", "Within 1.5 eV of the Fermi level the density of states, per eV and atom and averaged over about 0.1 eV, is highest (0.49) at the upper end of that range. Unaveraged, it is under 0.002, as in a gap or a very light band, from about −2.59 to −0.59 eV.", "The remaining notes are on the crystal's structure and ground state.", "The ground state's Fermi level lies about 0.6 eV above a gap of about 2.0 eV, with 1 electron between them for every 15 atoms."]}, "run_times": {"this_property": ["Our DFT code, r²SCAN+rVV10 single point with density of states, 2 runs (15 atoms, 6×6×6 k-mesh, 10×10×10 k-mesh for the density of states): 31 to 33 s each on 16 vCPUs (AMD EPYC).", "Of these, the runs added for the analysis of the shells (methods run: r²SCAN+rVV10) used 8.8 vCPU-minutes.", "Of these, the runs added for the analysis of the Fermi level (methods run: r²SCAN+rVV10) used 8.3 vCPU-minutes.", "A calculation may also rest on runs that weren't added for it."]}}